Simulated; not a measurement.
{"formula": "Ba3Zr2S7", "space_group": "P4_2/mnm", "property": "the band gap in LAK, TASK, mTASK or HLE17, semilocal stand-ins for a hybrid", "method": {"name": "a meta-GGA made for gaps, starting from the crystal as relaxed in r²SCAN+rVV10", "program": "VASP 6.6.1", "settings": {"functional": "LAK"}, "run_in": "LAK", "in_general": "Each meta-GGA is self-consistent on the ground state's structure and magnetic order, without spin–orbit coupling. Against measured gaps, our mean signed errors for s–p semiconductors and for insulators over 4.5 eV were: TASK +0.1 and −0.5 eV, mTASK +0.4 and +0.5, LAK −0.2 and −2.4, HLE17 −0.3 and −1.7, and r²SCAN −0.6 and −2.5. All were low for oxides with empty d shells, and TASK averaged −0.7 in oxides and fluorides. VASP gives the levels, and our own scripts find the band edges. Any check in GPAW calls Libxc through a wrapper of our own for LAK and HLE17, and makes some of its PAW files afresh."}, "values": {"band_gap_in_LAK_in_eV": 1.33, "excess_of_the_least_direct_gap_over_the_band_gap_in_LAK_in_eV": 0.07}, "structure": {"cell": {"a": 7.094, "c": 25.373}, "sites": [["Ba", "4f", 0.2455, 0.2455, 0], ["Ba", "8j", 0.2624, 0.2624, 0.1813], ["Zr", "8j", 0.2506, 0.2506, 0.4002], ["S", "4e", 0, 0, 0.1111], ["S", "4e", 0, 0, 0.4176], ["S", "4g", 0.2087, 0.7913, 0], ["S", "8h", 0, 0.5, 0.0956], ["S", "8j", 0.2174, 0.2174, 0.3019]], "relaxed_in": "r²SCAN+rVV10", "starting_structure": "a measured one from the Crystallography Open Database"}, "notes_on_the_results": {"notes": ["Band gap in LAK, by VASP, on the structure that r²SCAN+rVV10 gave: 1.33 eV, indirect, from M to Z. The least direct gap is 1.39 eV, at Γ.", "Band gap in r²SCAN+rVV10 itself, by our DFT code in the ground state: 1.09 eV, indirect, from M to Γ."]}, "run_times": {"this_calculation": ["VASP, LAK ground state and band-edge search (48 atoms, 16 k-points): 1.7 h on 16 vCPUs (AMD EPYC)."]}}